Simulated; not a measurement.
{"material": "amorphous Si₉₅H₅ at 2.219 g/cm³", "family": "covalent amorphous films", "design": {"base": "Si", "second": "H", "second_percent": 5, "third": null, "third_percent": 0, "fourth": null, "fourth_percent": 0, "packing": 96}, "nominal_atomic_percent": {"H": 5.0, "Si": 95.0}, "method": "One cell of this glass, which learned potentials quenched from the melt and DFT then relaxed. One cell's values scatter about the glass's. Springs hindered gas molecules from forming while it was hot, and where there is Si they also hinder any O from bonding to C or H. The density is an input. So fast a quench leaves far more dangling bonds than a real film has, and the composition may really crystallise or unmix. VASP then calculated the cells in r²SCAN+rVV10 at one k-point, without spin. A cell counts as relaxed if no force is over 0.15 eV/Å. A learned potential proposes how the ions follow a strain or a field, and directions in which it slides are pinned. That can leave one cell's modulus a fifth too high. The moduli are Voigt's averages, an upper bound. Neighbours are counted within 0.4 Å of the sum of their covalent radii but not across four-membered rings, and their means are over the atoms other than hydrogen. The mean bond length averages each kind of bond's median, and leaves out bonds to hydrogen. The formation energy is from the elements' crystals and molecules, whose runs had their own cutoff and k-meshes, with no correction. The electrons' responses are plain r²SCAN's. The spectrum is of independent electrons on a finer mesh, with the empty bands raised by HSE06's shift. The index is at 633 nm, from ε∞ in a finite field, with that spectrum's dispersion. A defect's absorption can pull a cell's index below √ε∞.", "check_against_measurements": {"summary": "Against measurements on deposited films, at their measured densities, this method's mean error, and its root-mean-square error in a change, were: Young's modulus 15% high and 31% (9 cases, and 4 with no value); index 31% high and 76% (10 cases, and 7 with no value); dielectric constant κ 4% low and 23% (13 cases, and 1 with no value). Over amorphous materials of all sorts, they were 1% high and 2% for 50 bond lengths, and 1% high and 13% for 53 coordination numbers. The index did no better than predicting no change. No formation energy or thermal conductivity was compared.", "properties": {"Young's modulus": {"bar": "missed, with an error in a change of 31%, against a bar of 22% and 143% for predicting no change", "least_change_taken_as_resolved": "37%"}, "dielectric constant κ": {"bar": "missed, with an error in a change of 23%, against a bar of 15% and 40% for predicting no change", "least_change_taken_as_resolved": "27%"}, "mean bond length": {"bar": "missed, with an error in a change of 2.7% among films, against a bar of 2% and 22% for predicting no change", "least_change_taken_as_resolved": "4%"}, "mean coordination number": {"bar": "missed, with an error in a change of 13% (15% among films), against a bar of 10% and 69% for predicting no change", "least_change_taken_as_resolved": "17%"}}, "failed": {"refractive index": "an error in a change of 76%, against a bar of 3.5% and 18% for predicting no change"}}, "atoms_in_the_cell": {"H": 6, "Si": 100}, "density_g_per_cm3": 2.219, "youngs_modulus_gpa": 110.411, "mean_coordination": 3.96, "mean_bond_length_angstrom": 2.371, "formation_energy_ev_per_atom": 0.286, "pressure_gpa": -1.196, "bulk_modulus_gpa": 67.527, "shear_modulus_gpa": 44.975, "failures": [], "structure_from_the_learned_potential": {"cubic_cell_side_angstrom": 12.818, "positions_angstrom": {"H": [[5.438, 8.484, 3.124], [11.6, 2.737, 10.18], [12.601, 12.134, 9.984], [3.081, 0.94, 11.893], [11.877, 1.054, 11.213], [7.776, 12.364, 1.129]], "Si": [[9.901, 0.177, 7.598], [7.976, 0.003, 3.844], [11.859, 10.191, 3.026], [4.316, 10.273, 11.589], [6.5, 2.309, 8.983], [11.517, 4.711, 2.222], [10.652, 6.807, 2.505], [4.908, 6.461, 4.69], [9.817, 8.819, 8.942], [1.004, 5.173, 2.329], [4.856, 1.543, 10.553], [9.121, 6.98, 11.855], [8.065, 3.664, 2.286], [1.626, 5.552, 0.103], [4.983, 4.955, 6.528], [5.651, 0.6, 3.452], [11.02, 0.372, 12.206], [8.393, 9.334, 1.493], [3.691, 7.126, 8.498], [7.401, 5.458, 12.331], [4.754, 10.775, 5.132], [1.537, 11.237, 4.747], [10.604, 9.825, 1.07], [4.831, 5.609, 2.429], [6.636, 3.599, 5.54], [6.634, 10.855, 6.506], [5.333, 11.896, 10.225], [7.295, 0.351, 12.779], [0.487, 7.704, 12.5], [10.322, 5.05, 5.626], [2.017, 6.427, 6.933], [9.116, 10.308, 10.683], [1.119, 0.839, 7.801], [0.194, 9.533, 10.935], [11.754, 1.566, 6.924], [5.955, 8.016, 8.707], [3.175, 9.501, 8.35], [3.164, 3.272, 10.182], [7.602, 12.12, 10.639], [2.136, 8.65, 1.339], [12.13, 3.95, 10.87], [7.822, 8.93, 12.038], [1.592, 0.985, 12.049], [6.16, 2.842, 3.341], [1.721, 0.005, 1.465], [1.198, 12.597, 9.96], [5.243, 1.518, 0.123], [1.431, 3.42, 11.72], [4.143, 10.492, 1.123], [2.258, 10.494, 10.311], [9.011, 1.469, 11.689], [5.202, 6.301, 11.853], [6.014, 4.659, 8.68], [4.125, 0.004, 1.59], [2.166, 2.78, 5.009], [3.953, 2.944, 6.447], [9.827, 9.016, 6.608], [9.967, 1.353, 3.299], [2.159, 3.191, 2.734], [6.184, 1.591, 6.753], [12.105, 9.274, 8.759], [12.105, 8.011, 3.845], [11.891, 0.939, 4.589], [1.184, 4.221, 6.645], [5.459, 9.983, 3.002], [12.747, 7.201, 7.794], [8.527, 1.106, 9.417], [8.365, 7.303, 2.722], [5.732, 8.415, 11.054], [4.566, 0.278, 5.513], [11.597, 5.443, 9.04], [3.617, 6.652, 0.74], [7.899, 9.303, 5.381], [11.126, 10.86, 11.881], [10.966, 3.793, 0.158], [9.571, 6.598, 9.597], [12.054, 11.475, 4.991], [7.068, 5.699, 1.774], [2.839, 7.569, 5.067], [2.326, 2.794, 8.103], [1.255, 10.709, 2.385], [7.215, 7.167, 4.795], [4.219, 5.353, 10.003], [5.418, 10.34, 8.408], [11.291, 7.264, 5.914], [4.418, 3.332, 1.838], [2.851, 9.73, 5.984], [7.629, 6.271, 8.334], [8.106, 5.439, 6.144], [11.684, 3.935, 7.17], [7.731, 10.537, 3.337], [11.043, 7.627, 0.393], [11.154, 10.879, 7.114], [11.301, 1.665, 1.29], [8.657, 3.511, 12.805], [0.421, 1.55, 2.631], [9.988, 3.7, 3.651], [2.237, 0.484, 5.688], [7.916, 0.015, 6.214], [1.434, 7.319, 3.226]]}}, "structure_relaxed_by_dft": {"cubic_cell_side_angstrom": 12.818, "positions_angstrom": {"H": [[5.456, 8.462, 3.159], [11.499, 2.739, 10.179], [12.588, 12.148, 9.978], [3.099, 0.933, 11.91], [11.971, 1.088, 11.294], [7.795, 12.362, 1.131]], "Si": [[9.869, 0.189, 7.634], [7.977, 12.794, 3.861], [11.773, 10.232, 3.038], [4.329, 10.242, 11.57], [6.492, 2.292, 8.986], [11.578, 4.739, 2.245], [10.662, 6.818, 2.524], [4.907, 6.444, 4.672], [9.801, 8.817, 8.93], [1.057, 5.215, 2.326], [4.843, 1.525, 10.554], [9.126, 6.986, 11.846], [8.082, 3.697, 2.324], [1.644, 5.571, 0.082], [4.958, 4.97, 6.523], [5.639, 0.593, 3.463], [11.034, 0.412, 12.23], [8.368, 9.33, 1.482], [3.706, 7.1, 8.471], [7.429, 5.452, 12.312], [4.767, 10.746, 5.153], [1.511, 11.214, 4.739], [10.568, 9.828, 1.056], [4.836, 5.645, 2.362], [6.61, 3.58, 5.558], [6.644, 10.801, 6.52], [5.303, 11.864, 10.171], [7.347, 0.327, 12.755], [0.484, 7.727, 12.547], [10.346, 5.058, 5.616], [2.003, 6.419, 6.921], [9.096, 10.328, 10.662], [1.116, 0.833, 7.793], [0.162, 9.54, 10.961], [11.738, 1.562, 6.934], [5.961, 8.003, 8.664], [3.124, 9.47, 8.347], [3.161, 3.258, 10.17], [7.55, 12.101, 10.622], [2.155, 8.757, 1.353], [12.101, 3.926, 10.87], [7.819, 8.924, 12.023], [1.602, 0.99, 12.046], [6.177, 2.83, 3.349], [1.724, 0.014, 1.489], [1.201, 12.588, 9.952], [5.255, 1.489, 0.139], [1.42, 3.435, 11.698], [4.156, 10.438, 1.103], [2.236, 10.466, 10.324], [9.03, 1.54, 11.733], [5.233, 6.259, 11.831], [6.008, 4.636, 8.667], [4.149, 12.779, 1.583], [2.197, 2.787, 4.988], [3.964, 2.943, 6.445], [9.846, 9.015, 6.599], [9.969, 1.342, 3.321], [2.187, 3.212, 2.711], [6.157, 1.538, 6.772], [12.1, 9.293, 8.768], [12.132, 8.044, 3.837], [11.893, 0.943, 4.605], [1.165, 4.225, 6.601], [5.445, 9.964, 3.009], [12.75, 7.213, 7.815], [8.517, 1.115, 9.469], [8.383, 7.309, 2.727], [5.745, 8.386, 11.021], [4.542, 0.257, 5.528], [11.602, 5.451, 9.053], [3.636, 6.722, 0.683], [7.915, 9.264, 5.372], [11.105, 10.897, 11.884], [11.004, 3.849, 0.193], [9.567, 6.598, 9.59], [12.031, 11.483, 5.016], [7.086, 5.714, 1.755], [2.849, 7.562, 5.056], [2.31, 2.805, 8.087], [1.148, 10.72, 2.382], [7.22, 7.13, 4.795], [4.217, 5.335, 9.981], [5.343, 10.315, 8.364], [11.318, 7.272, 5.904], [4.459, 3.352, 1.829], [2.843, 9.718, 5.98], [7.629, 6.251, 8.325], [8.118, 5.401, 6.148], [11.687, 3.939, 7.181], [7.722, 10.514, 3.343], [11.036, 7.626, 0.402], [11.156, 10.9, 7.142], [11.292, 1.701, 1.322], [8.707, 3.552, 0.032], [0.426, 1.591, 2.648], [10.026, 3.695, 3.649], [2.213, 0.477, 5.667], [7.909, 12.784, 6.224], [1.474, 7.373, 3.195]]}}, "run_times": ["melt and quenches on learned NEPs in LAMMPS, and an anneal on PET-MAD-S 1.6, 6 runs (101 to 106 atoms): 5,113 to 5,543 s each on 4 vCPUs (AMD EPYC).", "r²SCAN+rVV10 relaxation in VASP, 6 runs (101 to 106 atoms): 235 to 484 s each on 16 vCPUs (AMD EPYC).", "r²SCAN response to a field in VASP, 3 runs (101 to 106 atoms): 1,505 to 1,622 s each on 16 vCPUs (AMD EPYC).", "r²SCAN+rVV10 force constants in VASP, 3 runs (101 to 106 atoms): 418 to 585 s each on 16 vCPUs (AMD EPYC).", "r²SCAN+rVV10 elastic constants in VASP, 6 runs (101 to 106 atoms): 515 to 1,047 s each on 16 vCPUs (AMD EPYC).", "HSE06 levels in VASP, 4 runs (101 to 106 atoms): 76 to 263 s each on 16 vCPUs (AMD EPYC, Intel Xeon).", "r²SCAN optical spectrum in VASP, 4 runs (101 to 106 atoms): 217 to 575 s each on 16 vCPUs (AMD EPYC, Intel Xeon).", "r²SCAN response to a field in VASP, with no result: 60 s on 16 vCPUs (AMD EPYC)."]}